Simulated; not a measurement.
{"formula": "LaIrGe3", "space_group": "I4mm", "property": "electric field gradients and quadrupole couplings", "method": {"name": "r²SCAN", "program": "dft", "known_error": "These runs use's own PAW data, which differ from the ground state's."}, "notes": ["The gradients are for atoms at rest. Vzz is the tensor's principal value of largest size. A coupling is the size of eQVzz/h, for the isotope's tabulated quadrupole moment Q (Stone, IAEA, INDC(NDS)-0833, 2021). A site's number counts its element's sites in the structure's order.", "Spin–orbit coupling is left out, which can move the gradients at and beside Ir. In our tests it moved some heavy elements' by next to nothing, and Bi's in Bi₂Se₃ by over half."], "caution": "Some of these results are doubtful; see the notes after them.", "values": {"sites": {"La": {"Vzz_1e21_V_per_m2": 1.01, "asymmetry": 0.0, "isotope": "139La", "quadrupole_coupling_size_MHz": 5.02, "highest_NQR_line_MHz": 1.08}, "Ir": {"Vzz_1e21_V_per_m2": -10.9, "asymmetry": 0.0, "Vzz_axis": "along c (towards a neighbouring Ge)", "isotope": "191Ir", "quadrupole_coupling_size_MHz": 215, "highest_NQR_line_MHz": 108}, "Ge1": {"Vzz_1e21_V_per_m2": -10.2, "asymmetry": 0.0, "isotope": "73Ge", "quadrupole_coupling_size_MHz": 48.3, "highest_NQR_line_MHz": 8.04}, "Ge2": {"Vzz_1e21_V_per_m2": 17.1, "asymmetry": 0.21, "isotope": "73Ge", "quadrupole_coupling_size_MHz": 80.9, "highest_NQR_line_MHz": 13.4}}}, "structure": {"cell": {"a": 4.451, "c": 10.093}, "sites": [["La", "2a", 0, 0, 0], ["Ir", "2a", 0, 0, 0.3397], ["Ge", "2a", 0, 0, 0.5782], ["Ge", "4b", 0, 0.5, 0.2366]], "relaxed_in": "r²SCAN", "starting_structure": "a calculated one from the Materials Project"}, "ground_state": {"method": "r²SCAN", "program": "dft", "energy_above_hull_meV_per_atom": 0, "magnetic_order": "none"}, "notes_on_the_results": {"notes": ["By Löwdin's projections in the DFT code, Ir's d orbitals hold 8.08 electrons, and dxy + dx²−y² − (dxz + dyz)/2 − dz² is −0.08, with z along the axis of Vzz. These counts move charge from anions to cations, so they compare only between sites with like neighbours, and to about 0.03 electron. A positive imbalance makes Vzz more positive, but uneven p orbitals, which aren't counted, often outweigh it.", "The gradient at Ir is less sure than the known error says.", "At La, Ge1 and Ge2, a coarser mesh of k-points may change the gradient by up to a quarter, or by 0.04 × 10²¹ V/m² where it is small."]}, "run_times": {"this_property": ["r²SCAN single point with electric field gradients (5 atoms, 3,888 k-points): 59 s on 4 vCPUs (Intel Xeon).", "r²SCAN single point with electric field gradients on a coarser k-mesh as a check (5 atoms, 2,025 k-points): 65 s on 4 vCPUs (Intel Xeon).", "r²SCAN single point (5 atoms, 864 k-points): 17 s on 4 vCPUs (AMD EPYC).", "Together these used 9.4 vCPU-minutes."]}}